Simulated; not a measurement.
{"property": "formation energy and charge levels of a defect in a 2D semiconductor or insulator", "host": "monolayer MoS₂ (2H)", "formula": "MoS2", "defect": "an adatom of Rh", "symbol": "Rh_ad", "series": ["Adatoms on monolayer MoS₂, with what is put in changing", "Monolayers with Rh as an adatom, with the host changing"], "method": "Plane-wave PAW DFT in our DFT code, on a free-standing monolayer that repeats only in its plane, with no symmetry and no vibrations. r²SCAN+rVV10 made 87 rough relaxations in a cell of 48 sites at one k-point, from different sites, remade bonds, random moves and net spins, and from the lowest neutral shapes among 120 relaxations in a learned potential. The search had no starts from the learned potential PET-MAD. In 3,051 other cases its starts gave a neutral form over 0.1 eV (4% of a typical gap) below the other first starts' in 1.0%, and such a form of another defect in 2.4%. That test covered only neutral states. r²SCAN+rVV10 relaxed the lowest few at each charge in the main cell of 108 sites at Γ, and HSE06, which has no dispersion here, relaxed the lowest few of those, and each charge's shape at the next. r²SCAN+rVV10 also tried HSE06's lowest. rev-vdW-DF2 relaxed only r²SCAN+rVV10's lowest, or failing that HSE06's. Each of these three functionals has its own lattice, which is held. Forces were brought under 0.025 eV/Å. The charges from −2 to +2 were tried. The screened hybrid is a single point on HSE06's structure. It is r²SCAN with a share of exact exchange that follows the sheet's calculated screening, from 6% at short range to 100% at long range. Spin–orbit coupling is only in the values that name it, which are single points with any moment along the normal. Each listed charge's lowest state in the main cell was tested by our DFT code's search for lower electronic states. A charged cell is corrected to a lone defect by our own form of the dielectric-slab correction (after Komsa and others, Phys. Rev. X 4, 031044), with r²SCAN+rVV10's static polarisabilities and the far atoms' potentials.", "lab_check_and_known_error": "This kind missed its lab check for levels, sites and ionisation energies, and passed it for the type of doping. The levels were measured by tunnelling in Mo and W dichalcogenides on substrates, while these sheets are free, and are themselves uncertain by 0.1 to 0.35 eV. With spin–orbit shifts added, HSE06's one-electron levels missed 21 measured depths by 0.30 eV on average (14% of the gap, against a mark of 10%), mostly by being shallower, and ordered 87% of clearly different pairs rightly. Its charge transition levels missed 12 by 0.29 eV (15%), the screened hybrid's by 0.27 (14%), and both ordered only 55% rightly. HSE06 had the measured type of doping in 24 of 26 cases, and the site, shape or spin in 10 of 14, some of them measured on thicker crystals, and two hosts' ionisation energies missed by 3% on average. Before doubtful measurements were set aside those were 25 of 29, 10 of 15 and, for three hosts, 6%. No formation energy was checked against a measurement. In r²SCAN+rVV10, and mostly in Mo and W dichalcogenides, a cell about twice as large moved formation energies and levels by 0.02 eV on average (under 1% of the mean energy or gap), though a shallow carrier's can move by 0.2. In that functional VASP repeated 49 formation energies to 0.02 eV on average (0.7% of their mean size), and 99 levels to under 0.01 eV (0.3% of the gap). In 59 cases from across this kind, a search with three times the starts found an HSE06 state that was over 0.1 eV lower (4% of a typical gap) at 10 of 195 charges, by up to 0.85 eV, though at none in a Mo or W dichalcogenide.", "definitions": "A defect counts as named while its guests stay near their sites and no other atom leaves its own by most of a bond. Other defects of the same atoms, such as swaps, weren't searched in full. Charge transition levels are thermodynamic, between the lowest shapes and spins found at each charge, and include the weakly screened energy of charging a sheet in vacuum. Of the band gaps, only the screened hybrid's and G₀W₀'s have that energy too, so a level just beyond another method's edge (a negative depth) can be inside a free sheet's gap. The screened hybrid's depths can be a few tenths of an eV too large, as its gap is mostly wider than G₀W₀'s and lacks spin–orbit coupling. A substrate or a dielectric would narrow the gap, and make donors and acceptors shallower. A carrier spreads over the cell if its mean weight on the outer half of the atoms is over 60% of that on all. A charge that is only such a carrier isn't counted, and a method that doesn't hold a charge has no value for its levels. A defect that is positive at mid-gap acts as a donor, and one that is negative as an acceptor, while a neutral one may still be a deep trap. There two charges are given where a level lies within 0.1 eV, and a neutral defect's spread carrier counts as given up. The screening length is 2π times the in-plane polarisability. One-electron levels are Kohn–Sham eigenvalues above that method's valence band, aligned by the far atoms with no charge correction. They're among the ten bands on either side of the last filled one, less those that spread over the cell. Without spin or spin–orbit coupling each holds two electrons. HSE06's solid reservoirs have r²SCAN+rVV10's cells, which are scaled to its own minimum unless they hold layers, chains or molecules. In a limit that is rich in one of the host's elements, the monolayer sets the other's, and no further compound is considered. A method in which the monolayer is unstable against its elements has no such limits. Heights count from the bent sheet, and nearest atoms are in Å from the defect's middle, with z along the normal. Moments are Hirshfeld's. A small v is a vacancy.", "notes": ["HSE06 suits metals poorly, so its formation energies that rest on metallic Rh are less sure, though the levels don't rest on that. In HSE06, r²SCAN+rVV10 and rev-vdW-DF2 that metal has a cohesion of about 4.4, 5.8 and 6.1 eV an atom.", "At the charge +2, HSE06 didn't hold a further hole at the defect.", "At the charge -2, r²SCAN+rVV10 didn't hold a further electron at the defect."], "host_values": {"lattice_constants_Å": {"HSE06": [3.15], "r²SCAN+rVV10": [3.172], "rev-vdW-DF2": [3.17]}, "bonds_in_HSE06_Å": {"Mo–S": [2.39]}, "band_gap_eV": {"HSE06": 2.22, "screened hybrid": 2.75, "r²SCAN+rVV10": 1.77, "rev-vdW-DF2": 1.73, "r²SCAN+rVV10 with spin–orbit coupling": 1.73, "G₀W₀ from r²SCAN, on HSE06's structure": 2.49}, "valence_band_from_the_vacuum_eV": {"HSE06": -6.38, "screened hybrid": -6.66, "r²SCAN+rVV10": -6.16, "rev-vdW-DF2": -6.16, "r²SCAN+rVV10 with spin–orbit coupling": -6.12}, "static_screening_length_in_r²SCAN+rVV10_Å": 42.2, "formation_energy_eV_per_formula_unit": {"HSE06": -2.92, "r²SCAN+rVV10": -2.78, "rev-vdW-DF2": -2.68}}, "formation_energy_when_neutral_eV": {"from fcc Rh": {"HSE06": 2.25, "r²SCAN+rVV10": 2.8, "rev-vdW-DF2": 2.82}}, "energy_released_as_the_free_neutral_atom_joins_the_sheet_eV": {"HSE06": 2.1, "r²SCAN+rVV10": 2.99, "rev-vdW-DF2": 3.29}, "charge_with_the_Fermi_level_at_mid_gap": {"HSE06": "0", "screened hybrid": "0", "r²SCAN+rVV10": "0", "rev-vdW-DF2": "0"}, "charges_stable_within_the_gap": {"HSE06": [1, 0, -1], "screened hybrid": [1, 0, -1]}, "charge_transition_levels": [{"transition": "(+1/0)", "from_the_vacuum_eV": {"HSE06": -5.61, "screened hybrid": -5.77, "r²SCAN+rVV10": -5.88, "rev-vdW-DF2": -6.1, "r²SCAN+rVV10 with spin–orbit coupling": -5.87}, "above_the_valence_band_eV": {"HSE06": 0.76, "screened hybrid": 0.88, "r²SCAN+rVV10": 0.29, "rev-vdW-DF2": 0.06, "r²SCAN+rVV10 with spin–orbit coupling": 0.25}, "below_the_conduction_band_eV": {"HSE06": 1.46, "screened hybrid": 1.87, "r²SCAN+rVV10": 1.48, "rev-vdW-DF2": 1.67, "r²SCAN+rVV10 with spin–orbit coupling": 1.48}}, {"transition": "(0/-1)", "from_the_vacuum_eV": {"HSE06": -4.69, "screened hybrid": -4.85, "r²SCAN+rVV10": -4.93, "rev-vdW-DF2": -5.09, "r²SCAN+rVV10 with spin–orbit coupling": -4.93}, "above_the_valence_band_eV": {"HSE06": 1.69, "screened hybrid": 1.81, "r²SCAN+rVV10": 1.23, "rev-vdW-DF2": 1.07, "r²SCAN+rVV10 with spin–orbit coupling": 1.2}, "below_the_conduction_band_eV": {"HSE06": 0.53, "screened hybrid": 0.94, "r²SCAN+rVV10": 0.54, "rev-vdW-DF2": 0.66, "r²SCAN+rVV10 with spin–orbit coupling": 0.53}}], "agreement_of_the_methods": "HSE06, r²SCAN+rVV10 and rev-vdW-DF2 agree on the sign of the formation energy from the elements, and span 0.57 eV, or 20% of the largest. HSE06, screened hybrid, r²SCAN+rVV10 and rev-vdW-DF2 agree on its charge at mid-gap. From the vacuum, the 4 functionals' (+1/0) levels span 0.49 eV, or 22% of HSE06's gap. From the vacuum, the 4 functionals' (0/-1) levels span 0.40 eV, or 18% of HSE06's gap.", "states": [{"charge": 1, "method": "HSE06", "net_spin_μB": 2, "structure": "One Rh lies 1.54 Å beyond the sheet's outer plane of atoms, in line with a site of Mo along the normal, with 3 S at 2.40 Å and 1 Mo at 3.11 Å.", "largest_moments_μB": ["Rh 1.58", "Mo 0.06"], "Bader_charges_e": ["Rh +0.53"], "one_electron_levels_in_the_gap_eV": {"HSE06": ["2.13: up, empty, 73% on Mo, 22% on S, 5% on Rh", "1.72 (×2): down, empty, 50% on Rh, 27% on Mo, 23% on S"], "r²SCAN+rVV10 with spin–orbit coupling": ["0.07: filled", "0.73 (×2): empty", "1.62: empty"]}, "charge_correction_eV": 0.89, "nearest_atoms": ["Rh 0.00 0.00 3.10", "S 0.00 1.84 1.57", "S 1.60 -0.92 1.57", "S -1.60 -0.92 1.57", "Mo 0.00 0.00 0.00"]}, {"charge": 0, "method": "HSE06", "net_spin_μB": 1, "structure": "One Rh lies 1.24 Å beyond the sheet's outer plane of atoms, in line with a site of Mo along the normal, with 3 S at 2.25 (×2) and 2.29 Å and 1 Mo at 2.75 Å.", "largest_moments_μB": ["Rh 0.77", "Mo 0.09"], "Bader_charges_e": ["Rh +0.23"], "one_electron_levels_in_the_gap_eV": {"HSE06": ["0.28: up, filled, 37% on Mo, 34% on S, 29% on Rh", "0.31: up, filled, 42% on Rh, 31% on Mo, 27% on S", "0.45: down, filled, 34% on Rh, 33% on Mo, 33% on S", "0.60: down, filled, 45% on Rh, 29% on Mo, 25% on S", "1.79: down, empty, 39% on Rh, 35% on Mo, 26% on S"], "r²SCAN+rVV10 with spin–orbit coupling": ["0.04: filled", "0.28 (×2): filled", "0.42: filled", "0.55: filled", "0.89: empty"]}, "nearest_atoms": ["Rh 0.00 0.00 2.84", "S 0.09 1.91 1.65", "S -1.61 -1.04 1.65", "S 1.70 -0.98 1.65", "Mo 0.05 -0.03 0.09"]}, {"charge": -1, "method": "HSE06", "net_spin_μB": 0, "structure": "One Rh lies 1.13 Å beyond the sheet's outer plane of atoms, in line with a site of Mo along the normal, with 3 S at 2.20 Å and 1 Mo at 2.66 Å.", "Bader_charges_e": ["Rh +0.05"], "one_electron_levels_in_the_gap_eV": {"HSE06": ["0.10 (×2): filled, 58% on Mo, 28% on S, 14% on Rh", "0.69: filled, 35% on S, 33% on Mo, 32% on Rh", "0.83 (×2): filled, 42% on Rh, 32% on Mo, 26% on S"], "r²SCAN+rVV10 with spin–orbit coupling": ["0.06 (×2): filled", "0.17 (×2): filled", "0.63 (×2): filled", "0.76 (×4): filled"]}, "charge_correction_eV": 0.75, "nearest_atoms": ["Rh 0.00 0.00 2.73", "S -1.67 -0.96 1.67", "S 0.00 1.93 1.67", "S 1.67 -0.96 1.67", "Mo 0.00 0.00 0.08"]}], "lowest_neutral_shapes_of_the_search": [{"method": "r²SCAN+rVV10, roughly, in the small cell", "above_the_lowest_eV": 0.0, "net_spin_μB": 1, "structure": "One Rh lies 1.20 Å beyond the sheet's outer plane of atoms, in line with a site of Mo along the normal, with 3 S at 2.24 (×2) and 2.27 Å and 1 Mo at 2.73 Å."}, {"method": "r²SCAN+rVV10, roughly, in the small cell", "above_the_lowest_eV": 0.74, "net_spin_μB": 1, "structure": "One Rh lies 0.91 Å beyond the sheet's outer plane of atoms, in a hollow, with 3 S at 2.20 Å and 3 Mo at 3.01 (×2) and 3.05 Å."}, {"method": "r²SCAN+rVV10, roughly, in the small cell", "above_the_lowest_eV": 0.74, "net_spin_μB": 1, "structure": "One Rh lies 1.46 Å beyond the sheet's outer plane of atoms, in a hollow, with 3 S at 2.30 (×2) and 2.35 Å and 2 Mo at 3.49 and 3.54 Å."}, {"method": "r²SCAN+rVV10, roughly, in the small cell", "above_the_lowest_eV": 1.2, "net_spin_μB": 1, "structure": "One Rh lies 2.10 Å beyond the sheet's outer plane of atoms, in line with a site of S along the normal, with 1 S at 2.11 Å."}], "run_times": ["r²SCAN+rVV10 single point in our DFT code (48 atoms): 16 s on 4 vCPUs (AMD EPYC).", "r²SCAN+rVV10 rough relaxations of the search, up to eight in turn, in our DFT code, 15 runs (49 atoms): 56 to 3,762 s each on 4 vCPUs (AMD EPYC, AMD EPYC 9755).", "relaxations with a learned potential, and not DFT (49 atoms): 2 s on one shared H100.", "r²SCAN+rVV10 single point in our DFT code, 5 runs (108 to 109 atoms): 25 to 128 s each on 16 vCPUs (AMD EPYC, AMD EPYC 9755, Intel Xeon 6975P-C).", "r²SCAN+rVV10 relaxation in our DFT code, 7 runs (109 atoms): 74 to 220 s each on 16 vCPUs (AMD EPYC 9755).", "HSE06 single point in our DFT code (108 atoms): 13 s on one H200.", "HSE06 relaxation in our DFT code, 7 runs (109 atoms): 11 to 22 s each on one H100.", "HSE06 search for a lower electronic state in our DFT code, 3 runs (109 atoms): 27 to 41 s each on one H100.", "r²SCAN+rVV10 search for a lower electronic state in our DFT code, 3 runs (109 atoms): 253 to 462 s each on 16 vCPUs (AMD EPYC 9755).", "screened hybrid single point in our DFT code (108 atoms): 22 s on one H200.", "screened hybrid single point with a search for a lower electronic state in our DFT code, 3 runs (109 atoms): 34 to 88 s each on one H100.", "rev-vdW-DF2 single point in our DFT code (108 atoms): 21 s on 16 vCPUs (AMD EPYC).", "rev-vdW-DF2 relaxation with a search for a lower electronic state in our DFT code, 3 runs (109 atoms): 89 to 300 s each on 16 vCPUs (AMD EPYC 9755, Intel Xeon 6975P-C).", "r²SCAN+rVV10 spin–orbit single point in our DFT code (108 atoms): 10 s on one H200.", "r²SCAN+rVV10 spin–orbit single point with a search for a lower electronic state in our DFT code, 3 runs (109 atoms): 17 to 31 s each on one H100."]}